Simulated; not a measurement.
{"formula": "La2RhP", "space_group": "Amm2", "property": "electric field gradients and quadrupole couplings", "method": {"name": "r²SCAN", "program": "dft", "known_error": "In our tests on 74 crystals, 83 quadrupole couplings of various elements lay typically 10% from the measured ones, and within 25% four times in five, though small ones can be far off."}, "notes": ["The gradients are for atoms at rest. Vzz is the tensor's principal value of largest size. A coupling is the size of eQVzz/h, for the isotope's tabulated quadrupole moment Q (Stone, IAEA, INDC(NDS)-0833, 2021). A site's number counts its element's sites in the structure's order."], "caution": "Some of these results are doubtful; see the notes after them.", "structure": {"cell": {"a": 4.32, "b": 4.09, "c": 11.089}, "sites": [["La", "2a", 0, 0, 0], ["La", "2b", 0.5, 0, 0.2718], ["Rh", "2a", 0, 0, 0.7271], ["P", "2b", 0.5, 0, 0.5565]], "relaxed_in": "r²SCAN", "starting_structure": "a calculated one from the Alexandria database"}, "values": {"sites": {"La1": {"Vzz_1e21_V_per_m2": 8.81, "asymmetry": 0.03, "Vzz_axis": "along c (towards a neighbouring Rh)", "isotope": "139La", "quadrupole_coupling_size_MHz": 43.9, "highest_NQR_line_MHz": 9.41}, "La2": {"Vzz_1e21_V_per_m2": 5.34, "asymmetry": 0.3, "Vzz_axis": "along a", "isotope": "139La", "quadrupole_coupling_size_MHz": 26.6, "highest_NQR_line_MHz": 5.64}, "Rh": {"Vzz_1e21_V_per_m2": 7.18, "asymmetry": 0.07}, "P": {"Vzz_1e21_V_per_m2": -2.31, "asymmetry": 0.15}}}, "ground_state": {"method": "r²SCAN", "program": "dft", "energy_above_hull_meV_per_atom": 124, "magnetic_order": "none"}, "notes_on_the_results": {"notes": ["At Rh and P, a coarser mesh of k-points may change the gradient by up to a quarter, or by 0.04 × 10²¹ V/m² where it is small."]}, "run_times": {"this_property": ["r²SCAN single point with electric field gradients, 2 runs (4 atoms): 26 s (4,200 k-points) and 29 s (10,200 k-points) on 16 vCPUs."]}}